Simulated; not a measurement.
{"formula": "Mn3B2", "space_group": "P4/mbm", "property": "magnetic ground state among collinear orders", "method": {"name": "r²SCAN", "program": "dft", "known_error": "On metals of V to Ni other than oxides and halides in our tests, it told rightly whether a magnet has a net moment or is an antiferromagnet in 82 of 96, made strong magnets' net moments 14% too large on average, and gave moments to 13 of 22 that have no magnetic order. Its competing phases and elements may have used one too. Put on one zero, their energies agreed within 0.13 meV per atom in nine of ten, but about one magnetic run in fifty ended in another state."}, "notes": ["The moments are spins alone, and a site's is that within a sphere whose radius is about 0.4 of its atom's shortest bond.", "A label such as Mn1 counts that element's sites, in the structure's order.", "The polarisation is averaged over about 0.1 eV.", "Moments that are too large can reverse the polarisation's sign, as they do in iron.", "In our tests r²SCAN made most magnetic metals' net moments too large, a few by over half. A weak moment can be several times too large, and even a large one may not be real."], "caution": "Some of these results are doubtful; see the notes after them.", "values": {"magnetic_order": "ferromagnetic", "kind_of_order_is_decided_in_this_method": true, "net_moment_μB_per_formula_unit": 5.61, "magnetisation_T": 1.48, "site_moments_μB": {"Mn1": 2.08, "Mn2": 1.89, "B": -0.14}, "spin_polarisation_at_fermi_level_percent": 56, "list_of_orders": [{"order": "parallel spins", "energy_meV_per_magnetic_atom": 0}, {"order": "spins opposed in half of the Mn1–Mn2 pairs at 2.51 Å, all of the Mn2–Mn2 pairs at 2.86 Å and none of the Mn1–Mn1 pairs at 2.96 Å", "energy_meV_per_magnetic_atom": 21}, {"order": "spins opposed in all of the Mn2–Mn2 pairs at 2.86 Å (2.3 μB on only 2/3 of the Mn)", "energy_meV_per_magnetic_atom": 21}]}, "structure": {"cell": {"a": 5.468, "c": 2.959}, "sites": [["Mn", "2a", 0, 0, 0], ["Mn", "4h", 0.1726, 0.6726, 0.5], ["B", "4g", 0.3824, 0.8824, 0]], "relaxed_in": "r²SCAN", "starting_structure": "a calculated one from the Open Quantum Materials Database"}, "ground_state": {"method": "r²SCAN", "program": "dft", "energy_above_hull_meV_per_atom": 78}, "notes_on_the_results": {"notes": ["By their coarse meshes of k-points, the list's energies can be several meV off.", "This is the lowest state found from 21 collinear starts. The list's distances and energies, per Mn, are from rougher runs with fewer k-points, on the structure relaxed from parallel spins. With the two compared states relaxed and with the full k-points, the best other state (spins opposed in half of the Mn1–Mn2 pairs at 2.51 Å, none of Mn2–Mn2 at 2.86 Å and all of Mn1–Mn1 at 2.96 Å) lies 9.8 meV per Mn higher. The list leaves out further states, from +29 up."]}}